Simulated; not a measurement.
{"formula": "CdBeTe2", "space_group": "Pmn2_1", "property": "infrared spectrum", "method": {"name": "r²SCAN+rVV10, from the harmonic vibrations at Γ and the Born charges, with the response to a field in r²SCAN", "program": "dft", "known_error": "In our tests of r²SCAN on 200 measured infrared and Raman lines of 41 crystals, half of the frequencies were within 1.6% and nine in ten within 7%, soft ones worst, but no intensity was compared with a measurement."}, "notes": ["By symmetry, the optical modes are 4A2, seen in Raman spectra alone; and 7A1 + 3B1 + 7B2, seen in both Raman and infrared spectra.", "Only a few kinds of bond are examined in naming a mode's motion, so it may also stretch others.", "The lines are at their harmonic, transverse frequencies. Stability away from Γ wasn't calculated. Intensities are areas, averaged over directions and for a mole of the formula as it's written. A relative one has the largest as 100, and is null where symmetry forbids the line. Brackets give the direction of the field that is absorbed. Only the main shares of the kinetic energy are given.", "The values leave out spin–orbit coupling.", "The remaining notes are on the crystal's structure and ground state.", "The gap in r²SCAN+rVV10 is typically 20 to 30% too narrow, by our tests.", "With spin–orbit coupling a gap in r²SCAN+rVV10 is usually too narrow, so it needn't be nearer the real one than the gap without."], "caution": "Some of these results are doubtful; see the notes after them.", "structure": {"cell": {"a": 4.235, "b": 8.678, "c": 6.062}, "sites": [["Cd", "2a", 0, 0.1442, 0], ["Be", "2a", 0, 0.6098, -0.0005], ["Te", "2a", 0, 0.4031, 0.277], ["Te", "2a", 0, 0.8522, 0.2005]], "relaxed_in": "r²SCAN+rVV10", "starting_structure": "a calculated one from the Alexandria database"}, "values": {"infrared_active_lines": 17, "strongest_line_cm-1": 384, "its_intensity_km_per_mol": 342, "total_intensity_km_per_mol": 1146, "highest_polar_longitudinal_frequency_cm-1": 470, "lines": [{"frequency_cm-1": 33, "symmetry": "A2", "relative_intensity": null, "raman_active": true, "kinetic_energy": "Cd 56%, Te 44%"}, {"frequency_cm-1": 48, "symmetry": "A1 (∥ c)", "relative_intensity": 0, "raman_active": true, "kinetic_energy": "Cd 54%, Te 45%"}, {"frequency_cm-1": 52, "symmetry": "B1 (∥ a)", "relative_intensity": 0, "raman_active": true, "kinetic_energy": "Te 73%, Cd 23%"}, {"frequency_cm-1": 71, "symmetry": "B2 (∥ b)", "relative_intensity": 0, "raman_active": true, "kinetic_energy": "Te 51%, Cd 48%"}, {"frequency_cm-1": 84, "symmetry": "A2", "relative_intensity": null, "raman_active": true, "kinetic_energy": "Te 93%"}, {"frequency_cm-1": 90, "symmetry": "A1 (∥ c)", "relative_intensity": 2, "raman_active": true, "kinetic_energy": "Te 72%, Cd 24%"}, {"frequency_cm-1": 115, "symmetry": "B2 (∥ b)", "relative_intensity": 3, "raman_active": true, "kinetic_energy": "Te 63%, Cd 36%"}, {"frequency_cm-1": 121, "symmetry": "A1 (∥ c)", "relative_intensity": 0, "raman_active": true, "kinetic_energy": "Te 95%"}, {"frequency_cm-1": 141, "symmetry": "B2 (∥ b)", "relative_intensity": 3, "raman_active": true, "kinetic_energy": "Te 89%"}, {"frequency_cm-1": 145, "symmetry": "B1 (∥ a)", "relative_intensity": 15, "raman_active": true, "kinetic_energy": "Te 53%, Cd 47%"}, {"frequency_cm-1": 149, "symmetry": "A2", "relative_intensity": null, "raman_active": true, "kinetic_energy": "Te 58%, Cd 42%"}, {"frequency_cm-1": 153, "symmetry": "A1 (∥ c)", "relative_intensity": 0, "raman_active": true, "kinetic_energy": "Te 52%, Cd 47%"}, {"frequency_cm-1": 155, "symmetry": "B2 (∥ b)", "relative_intensity": 12, "raman_active": true, "kinetic_energy": "Te 69%, Cd 31%"}, {"frequency_cm-1": 161, "symmetry": "A1 (∥ c)", "relative_intensity": 16, "raman_active": true, "kinetic_energy": "Te 59%, Cd 40%"}, {"frequency_cm-1": 164, "symmetry": "B2 (∥ b)", "relative_intensity": 1, "raman_active": true, "kinetic_energy": "Te 56%, Cd 44%"}, {"frequency_cm-1": 347, "symmetry": "A2", "relative_intensity": null, "raman_active": true, "kinetic_energy": "Be 95%", "motion": "stretches Be–Te"}, {"frequency_cm-1": 384, "symmetry": "B1 (∥ a)", "relative_intensity": 100, "raman_active": true, "kinetic_energy": "Be 94%", "motion": "stretches Be–Te"}, {"frequency_cm-1": 411, "symmetry": "A1 (∥ c)", "relative_intensity": 33, "raman_active": true, "kinetic_energy": "Be 95%", "motion": "stretches Be–Te"}, {"frequency_cm-1": 434, "symmetry": "B2 (∥ b)", "relative_intensity": 94, "raman_active": true, "kinetic_energy": "Be 96%", "motion": "stretches Be–Te"}, {"frequency_cm-1": 442, "symmetry": "A1 (∥ c)", "relative_intensity": 53, "raman_active": true, "kinetic_energy": "Be 96%", "motion": "stretches Be–Te"}, {"frequency_cm-1": 469, "symmetry": "B2 (∥ b)", "relative_intensity": 0, "raman_active": true, "kinetic_energy": "Be 99%", "motion": "stretches Be–Te"}]}, "ground_state": {"method": "r²SCAN+rVV10", "program": "dft", "energy_above_hull_meV_per_atom": 39, "magnetic_order": "none"}, "notes_on_the_results": {"notes": ["The second strongest line, at 434 cm⁻¹, is 94% as strong as the strongest, so a small error could make them change places.", "The Born charges, as means over directions and each element's atoms, are 2.12 for Cd, 1.63 for Be and −1.87 for Te. A line's dipole needn't follow from the mean Born charges, since their principal values run from −2.31 to −1.61 for Te.", "The remaining notes are on the crystal's structure and ground state.", "Another structure of this formula, one built by analogy in space group I-42d, lies 21 meV per atom below the crystal."]}, "run_times": {"this_property": ["r²SCAN+rVV10 finite-difference Γ-point phonons with their ground state (8 atoms, 105 k-points): 2.1 min on 16 vCPUs (Intel Xeon).", "r²SCAN DFPT permittivity and Born charges with their ground state (8 atoms, 105 k-points, 192-point k-mesh for the density and further k-points of its own for the field's response): 61 s on 16 vCPUs (Intel Xeon).", "Together these used 50 vCPU-minutes."]}}